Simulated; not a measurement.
{"formula": "Sm3Bi7", "space_group": "Immm", "property": "relaxed structure and formation energy", "method": {"name": "r²SCAN+rVV10", "program": "our DFT code"}, "notes": ["A learned potential took the relaxation's first steps, and DFT finished it. No distortion of lower symmetry was looked for, except any that an order of spins or orbitals brings, so the crystal may be unstable against one.", "The values with spin–orbit coupling rest on a further run, with no atom moved. All the others leave it out. The coupling's change in the states at the Fermi level is from a coarse mesh of k-points, which in our tests left it up to 0.06 per eV per atom off.", "The hull is built from a list of measured and predicted phases of these elements, in the same method. Most of those were relaxed by a learned potential and then loosely by DFT, which in a few left the potential's cell as it was.", "The states at the Fermi level are averaged over about 0.1 eV.", "A label such as Sm1 counts that element's sites, in the structure's order.", "The formation energy is relative to rhombohedral Sm and rhombohedral Bi.", "Our list of phases has no other structure of this formula, so none was compared.", "Sm is calculated as trivalent, with its 4f electrons held in the core, so their moment and levels are left out. Its PAW file is pslibrary's, regenerated with an added f projector that was set by agreement with VASP.", "Holding 4f in the core leaves false steps in formation energy from one lanthanide to the next. The energy above the hull mostly cancels these steps. A frozen 4f shell overstates the lanthanides' contraction.", "Its values with spin–orbit coupling are our DFT code's without it, plus the changes that VASP finds in r²SCAN, since our DFT code can't add it with our PAW files that hold 4f electrons in the core."], "values": {"formation_energy_eV_per_atom": -0.692, "energy_above_hull_meV_per_atom": 24, "band_gap_eV": 0.0, "states_at_fermi_level_per_eV_per_atom": 0.54, "unenhanced_sommerfeld_coefficient_mJ_per_K2_per_mol_of_atoms": 1.28, "density_g_per_cm3": 10.25, "volume_Å3_per_atom": 31.02, "magnetic_order_without_4f_moments": "none", "formation_energy_with_spin_orbit_eV_per_atom": -0.69, "band_gap_with_spin_orbit_eV": 0.0, "states_at_fermi_level_with_spin_orbit_per_eV_per_atom": 0.46, "dimensions_of_bonding": 3, "is_polar": false, "nearest_neighbours_Å": {"Bi–Bi": 3.17, "Sm–Bi": 3.23}, "neighbours": {"Sm1 and Sm2": "9 Bi at 3.23 to 3.49 Å", "Bi1": "2 Sm at 3.28 Å and 8 Bi at 3.45 Å", "Bi2": "4 Bi at 3.25 Å and 4 Sm at 3.27 Å", "Bi3": "2 Bi at 3.25 Å and 4 Sm at 3.33 Å", "Bi4": "6 Sm (2 at 3.23 and 4 at 3.26 Å) [trigonal prism]", "Bi5": "4 Bi (2 at 3.17 and 2 at 3.18 Å) and 4 Sm (1 at 3.26, 2 at 3.37 and 1 at 3.44 Å)", "Bi6": "5 Bi (2 at 3.18, 1 at 3.30 and 2 at 3.45 Å) and 3 Sm (2 at 3.44 and 1 at 3.49 Å)"}, "lowest_mixture_of_other_formulas": [{"formula": "SmBi", "space_group": "Fm-3m", "share_of_atoms": 0.6, "formation_energy_eV_per_atom": -1.194, "structure_is_from": "the Materials Project"}, {"formula": "Bi", "share_of_atoms": 0.4}], "energy_above_that_mixture_meV_per_atom": 24}, "structure": {"cell": {"a": 4.288, "b": 15.217, "c": 19.013}, "sites": [["Sm", "4i", 0, 0, 0.1727], ["Sm", "8l", 0, 0.1375, 0.3676], ["Bi", "2a", 0, 0, 0], ["Bi", "2c", 0.5, 0.5, 0], ["Bi", "4g", 0, 0.3394, 0], ["Bi", "4j", 0.5, 0, 0.3], ["Bi", "8l", 0, 0.212, 0.1967], ["Bi", "8l", 0, 0.3594, 0.4131]], "relaxed_in": "r²SCAN+rVV10", "before_relaxation": {"source": "a calculated one from the Open Quantum Materials Database", "space_group": "Immm", "cell": {"a": 4.306, "b": 15.18, "c": 19.172}, "sites": [["Sm", "4i", 0, 0, 0.1733], ["Sm", "8l", 0, 0.1376, 0.3677], ["Bi", "2a", 0, 0, 0], ["Bi", "2c", 0.5, 0.5, 0], ["Bi", "4g", 0, 0.336, 0], ["Bi", "4j", 0.5, 0, 0.3004], ["Bi", "8l", 0, 0.2118, 0.1971], ["Bi", "8l", 0, 0.3596, 0.4136]]}}, "notes_on_the_results": {"notes": ["The relaxed crystal is itself among the listed phases, one from OQMD.", "No lower state came from starting with parallel or opposed spins."], "on_the_method": {"known_error": "On compounds with a large volume per atom in our tests, it missed measured formation enthalpies by 0.06 eV per atom and volumes by 1.7% on average. Its competing phases and elements may have used any of our builds. Put on one zero, their energies agreed within 0.13 meV per atom in nine of ten, but about one magnetic run in fifty ended in another state."}}, "run_times": {"relaxation_and_ground_state": ["The learned potential PET-OMat, first guess at the structure, which DFT may not use (20 atoms): 8 s on 4 vCPUs (AMD EPYC).", "Our DFT code, r²SCAN+rVV10 single point, 14 runs: from 10 s (20 atoms, 80 k-points, light settings) to 56 s (40 atoms, 40 k-points, spin-polarised, light settings) on 16 vCPUs (AMD EPYC), summing to 6.0 min.", "Our DFT code, r²SCAN+rVV10 relaxation (20 atoms, 81 k-points, 5 steps): 26 s on 16 vCPUs (AMD EPYC).", "Our DFT code, r²SCAN+rVV10 single point with band energies (20 atoms, 81 k-points, bands at 100 k-points): 39 s on 16 vCPUs (AMD EPYC)."]}}